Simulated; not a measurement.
{"formula": "AuZn4Ga", "space_group": "Imma", "property": "plasma frequency and Fermi velocity", "method": {"name": "r²SCAN", "program": "The DFT code and BoltzTraP2 26.3.1", "known_error": "In our tests on 28 metals, its plasma frequencies missed the measured ones by 13% in the median and were mostly too high, most of all in the magnets Fe and FeSn, at 1.7 and 2.6 times the measured."}, "notes": ["BoltzTraP2 interpolated the bands from 10287 irreducible k-points. The sums over the Fermi surface are at 300 K, without spin–orbit coupling. The plasma frequency is Drude's, unscreened. All electrons are taken to have one mean free path λ, which isn't calculated. Correlations that make electrons heavier are left out."], "values": {"plasma_frequency_eV": 7.13, "rms_fermi_velocity_1e5_m_per_s": 11.3, "resistivity_times_mean_free_path_1e-16_ohm_m2": 11.6, "lowest_plasma_frequency_eV": 5.52, "highest_plasma_frequency_eV": 8.11, "resistivity_times_mean_free_path_along_best_axis_1e-16_ohm_m2": 9.32, "resistivity_times_mean_free_path_along_worst_axis_1e-16_ohm_m2": 17.4}, "structure": {"cell": {"a": 4.829, "b": 15.647, "c": 4.907}, "sites": [["Au", "4e", 0, 0.25, 0.474], ["Zn", "8h", 0, 0.0821, 0.4861], ["Zn", "8h", 0, 0.1659, 0.9724], ["Ga", "4a", 0, 0, 0]], "relaxed_in": "r²SCAN", "starting_structure": "a calculated one from the Alexandria database"}, "ground_state": {"method": "r²SCAN", "program": "dft", "energy_above_hull_meV_per_atom": 54, "magnetic_order": "none"}, "notes_on_the_results": {"notes": ["The plasma frequency is 8.11 eV along a, 7.48 along c and 5.52 along b, with a root mean square of 7.13. On their own k-mesh, these sums have 0.24 states per eV and atom at the Fermi level.", "The resistivity times λ is 9.32 × 10⁻¹⁶ Ω m² along a, 10.7 along c and 17.4 along b, with a harmonic mean of 11.6."]}, "run_times": {"this_property": ["r²SCAN single point with band energies, 18 runs (12 atoms, 240 k-points): from 8 s (bands at 73 k-points) to 41 s (bands at 1,715 k-points) on 16 vCPUs (AMD EPYC), summing to 8.2 min.", "BoltzTraP2, band interpolation and Boltzmann transport, 4 runs (12 atoms): from 14 s (5 bands, 73 irreducible k-points) to 25 s (6 bands, 1,331 irreducible k-points) on 4 vCPUs (AMD EPYC), summing to 74 s.", "BoltzTraP2, band interpolation and Boltzmann transport, 2 runs (12 atoms, 6 bands): 48 s (3,616 irreducible k-points) and 5.7 min (10,287 irreducible k-points) on 32 vCPUs.", "Together these used 5.7 vCPU-hours."]}}